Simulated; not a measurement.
{"formula": "Nd(ClO4)3", "space_group": "P6_3/m", "property": "lattice thermal conductivity", "of": {"temperature_K": 600}, "method": {"name": "the phonons' Boltzmann equation with three-phonon, four-phonon and isotope scattering, and wave-like tunnelling between branches, on forces from r²SCAN", "program": "Our DFT code, phono3py 4.13 and FourPhonon 1.3, with our own scripts for the force constants", "known_error": "In our tests near 300 K, some in PBEsol, crystals that were too anharmonic for this method or had imaginary modes came out at 0.3 to 4 times the measured value."}, "notes": ["An element's sites are numbered in the order in which the structure lists them.", "Wavevectors q are in the reciprocal axes of the conventional cell.", "Our tests of these vibrations against measurement had no crystal with a partly filled 4f shell in the core.", "The remaining notes are on the crystal's structure and ground state.", "Nd is calculated as trivalent, with its 4f electrons held in the core, so their moment and levels are left out. Its PAW file is pslibrary's, regenerated with an added f projector that was set by agreement with VASP.", "The gap in r²SCAN is usually too narrow, but the 4f levels that are left out, above all Pr's and Tb's, can really lie inside a wide gap, and make the real one narrower still."], "caution": "Some of these results are doubtful; see the notes after them.", "structure": {"cell": {"a": 9.337, "c": 5.843}, "sites": [["Nd", "2c", "1/3", "2/3", 0.25], ["Cl", "6h", 0.3858, 0.0935, 0.25], ["O", "6h", 0.0253, 0.469, 0.25], ["O", "6h", 0.2122, 0.0165, 0.25], ["O", "12i", 0.1992, 0.7447, 0.5495]], "relaxed_in": "r²SCAN", "starting_structure": "a measured one from the Crystallography Open Database"}, "values": {"conductivity_W_per_m_K": null}, "ground_state": {"method": "r²SCAN", "program": "our DFT code", "energy_above_hull_meV_per_atom": 106, "magnetic_order_without_4f_moments": "none"}, "notes_on_the_results": {"notes": ["The conductivity isn't settled, since the calculation gives its phonons a mean width of 35.7% of their frequencies, counting none as over 100%, which is too wide for the method, whose limit is 8%. That width may be the method's error, since the crystal has stiff bonds, with phonons up to 1304 cm⁻¹, and where such bonds swing, as in a molecular ion, this method can overstate four-phonon scattering. Without four-phonon scattering, whose calculated rates are unsure once they are so high, the mean width would be 7.0%. The fitted force constants give no imaginary phonon.", "The solution itself came to 1.12 W/(m K), as a mean over directions. That and the figures below may be far off, and count as no values. In our tests, crystals that were too anharmonic mostly came out at 0.4 to 0.9 times their measured conductivities, but CuI at 4 times. The force constants were fitted to the forces in 46 randomly displaced supercells, with Born charges found by perturbation theory in our DFT code with r²SCAN.", "By direction, the solution came to 1.09 W/(m K) in the plane of a and b, and 1.18 along c.", "The heat capacity is 2.55 MJ/(m³ K). In displacements as large as classical thermal motion's, the cubic forces are 18% of the harmonic ones. The strongest bonds set that figure, which says little of a loosely held atom. Over all the modes, most of which carry little heat, the phonons' widths are on average 35.7% of their frequencies, and would be 7.0% without four-phonon scattering. Four-phonon collisions make 68% of the scattering of those that carry the heat.", "Half of the heat is carried by phonons below 40 cm⁻¹, and nine tenths below 452, in a spectrum that reaches 1304 and whose widest gap runs from 628 to 973. Half is carried by free paths of over 0.78 nm, in modes that hold 0.43% of the heat capacity. Half is carried by phonons that are faster than 1.6 km/s, and half by those that live longer than 0.62 ps. These medians follow whichever modes still carry the heat, so more scattering can raise them.", "By frequency, in steps of 200 cm⁻¹ from zero, the shares of the heat are 87, 2, 2, 2, 0 and 5%, with 1% above 1200. By branch, counted from the lowest at each wavevector, the first 6 carry 21, 27, 14, 0, 2 and 1%, and the other 90 together 35%.", "These are the 8 modes with the largest shares of the heat on this mesh of 175 wavevectors, each with its number of equivalent wavevectors, its frequency, speed and lifetime, and their joint share: branch 2 at q = (1/5, 0, 0), ×6, 22 cm⁻¹, 2.6 km/s, 2.3 ps, 16.3%; branch 3 at q = (0, 0, 1/7), ×2, 40 cm⁻¹, 4.7 km/s, 1.0 ps, 9.4%; branch 1 at q = (1/5, 0, 0), ×6, 14 cm⁻¹, 1.5 km/s, 3.1 ps, 7.6%; branch 1 at q = (0, 0, 1/7), ×2, 22 cm⁻¹, 2.7 km/s, 1.3 ps, 3.8%; branch 2 at q = (0, 0, 1/7), ×2, 22 cm⁻¹, 2.7 km/s, 1.3 ps, 3.8%; branch 2 at q = (1/5, 1/5, 1/7), ×12, 31 cm⁻¹, 1.6 km/s, 0.97 ps, 3.8%; branch 1 at q = (1/5, 0, 1/7), ×12, 23 cm⁻¹, 1.8 km/s, 0.49 ps, 3.0%; branch 3 at q = (1/5, 0, 0), ×6, 27 cm⁻¹, 3.1 km/s, 0.22 ps, 2.3%. The modes nearest Γ also stand for the longer waves that the mesh misses, so their shares, and those of the lowest frequencies, depend on the mesh. The four-phonon rates are sampled at random, so the lifetime and share of a mode that is scattered mostly that way can be far off.", "It would be 20% higher without four-phonon scattering, the same with one isotope of each element, and the same by relaxation times. Tunnelling between modes gives 95% of it, or 1.1 W/(m K), which is left out of the shares of the heat above. In grains of 100 nm, whose walls scatter every phonon, it is 1.12 W/(m K), or 100% as much. That includes 1.1 W/(m K) of tunnelling, which was calculated again with the walls' scattering added to the modes' widths. Of the heat in those grains, tunnelling aside, half is carried below 40 cm⁻¹ and nine tenths below 454, and the lowest three branches carry 60%. With tunnelling, the conductivity within such a grain is 1.09 W/(m K) along a, 1.09 along b and 1.18 along c. Tunnelling isn't calculated again for the mean values without four-phonon scattering and with one isotope of each element, but is held at 1.1 W/(m K).", "By the fitted force constants, the lowest optical mode at Γ is 56 cm⁻¹, with 97% of its kinetic energy on O (80% on O3 and 17% on O2); and the lowest mode of the waves that double the cell, at M, is 24 cm⁻¹, moving the atoms mostly perpendicular to c, with 43% of its kinetic energy on O (21% on O3 and 13% on O2), 35% on Nd and 22% on Cl. Under 40 cm⁻¹ the fit can be off by tens of cm⁻¹, and can hide a weak instability. A mode can be low because its atoms are heavy, so these shares needn't show which atom is held most loosely.", "At 600 K its phonons are strongly damped. Heat then also shifts their frequencies, which is left out, and can change the value by a third or more. The widths and the four-phonon share may be too high, and the conductivity too low, since the crystal has stiff bonds, with phonons up to 1304 cm⁻¹, and where such bonds swing, as in a molecular ion, this method can overstate four-phonon scattering. The 4f levels of Nd, which scatter phonons and hold heat in a real crystal, are left out.", "A separate calculation of its harmonic spectrum, by frozen waves, found no imaginary mode at its own wavevectors.", "The remaining notes are on the crystal's structure and ground state.", "Learned potentials relaxed some other structures of this formula and put them higher, and DFT didn't calculate them, so one may still be lower."]}, "run_times": {"this_property": ["Drawing of randomly displaced supercells: 3 s on 4 vCPUs (AMD EPYC).", "Our DFT code, r²SCAN single point, 50 runs: from 12 s (96 atoms, 4 k-points) to 43 s (160 atoms, 6 k-points) on 16 vCPUs, summing to 16 min.", "Our DFT code, r²SCAN DFPT permittivity and Born charges with their ground state (32 atoms, 36 k-points): 2.4 min on 16 vCPUs (AMD EPYC).", "phono3py and FourPhonon, phonon Boltzmann transport with three-phonon scattering and randomly sampled four-phonon processes, after a fit of force constants to given forces (32 atoms, 175 three-phonon q-points): 3.8 min on 16 vCPUs (AMD EPYC).", "Together these used 6.0 vCPU-hours."]}}